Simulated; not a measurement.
{"formula": "YAuSe2", "space_group": "Pmn2_1", "property": "Mössbauer parameters", "of": {"nucleus": "197Au"}, "method": {"name": "r²SCAN+rVV10", "program": "dft", "known_error": "Those of linear gold(I) were 11 to 38% too small, and those of square-planar gold(III) up to 1.9 mm/s off, most of all where the measured one is near zero."}, "notes": ["Spin–orbit coupling is left out, which can move the gradients at and beside Au. In our tests it moved some heavy elements' by next to nothing, and Bi's in Bi₂Se₃ by over half.", "The remaining notes are on the crystal's structure and ground state.", "The gap in r²SCAN+rVV10 is typically 20 to 30% too narrow, by our tests.", "With spin–orbit coupling a gap in r²SCAN+rVV10 is usually too narrow, so it needn't be nearer the real one than the gap without."], "structure": {"cell": {"a": 4.243, "b": 7.33, "c": 6.412}, "sites": [["Y", "2a", 0, 0.2481, 0], ["Au", "2a", 0, 0.7626, 0.058], ["Se", "2a", 0, 0.5361, 0.3348], ["Se", "2a", 0, 0.9348, 0.7292]], "relaxed_in": "r²SCAN+rVV10", "starting_structure": "a calculated one from the Alexandria database"}, "values": {"sites": {"Au": {"isomer_shift_mm_per_s": null, "quadrupole_splitting_mm_per_s": -4.49, "Vzz_1e21_V_per_m2": -42.3, "asymmetry": 0.07, "Vzz_axis": "towards a neighbouring Se"}}}, "ground_state": {"method": "r²SCAN+rVV10", "program": "dft", "energy_above_hull_meV_per_atom": 68, "magnetic_order": "none"}, "notes_on_the_results": {"notes": ["The parameters are for atoms at rest. Velocities are for the γ ray of 77.3 keV. The splitting has the sign of eQVzz, for the ground level's tabulated quadrupole moment Q of +547 mb (Stone, IAEA, INDC(NDS)-0833, 2021).", "At Au the isomer shift comes out as +1.71 mm/s.", "By Löwdin's projections in the DFT code, Au's d orbitals hold 9.71 electrons, and dxy + dx²−y² − (dxz + dyz)/2 − dz² is +0.17, with z along the axis of Vzz. These counts move charge from anions to cations, so they compare only between sites with like neighbours, and to about 0.03 electron. A positive imbalance makes Vzz more positive, but uneven p orbitals, which aren't counted, often outweigh it.", "The isomer shift is against a source in Pt, from the density at the nucleus by a straight line that is fitted to the measured shifts of 12 sites. It misses those by nearly a fifth of their range, so the shift isn't given as a value."]}, "run_times": {"this_property": ["r²SCAN+rVV10 single point with electric field gradients (8 atoms, 200 k-points): 26 s on 4 vCPUs (Intel Xeon).", "r²SCAN+rVV10 single point (8 atoms, 200 k-points): 31 s on 4 vCPUs (AMD EPYC).", "Together these used 3.8 vCPU-minutes."]}}